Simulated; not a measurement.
{"material": "amorphous SiO₂/largely crystalline HfO₂ with an oxide layer of 75% Al and 25% Hg", "family": "dipole layers between amorphous silica and largely crystalline hafnia", "design": {"dopant": "Al", "codopant": "Hg", "share": 25}, "added_cations_1e14_per_cm2": {"Al": 5.44, "Hg": 1.81}, "method": "Learned potentials made this structure. NEP89 quenched the two films, and PET-MAD relaxed them, and then, with every mass set to 25 u, melted the middle of the stack at 5000 K, held it at 3200 K for 4.5 ps, cooled it to 1400 K in 9 ps and then to 100 K, and relaxed it. r²SCAN at 500 eV (PAW, Γ point, dipole correction) then relaxed it for up to 12 steps, towards 0.12 eV/Å. Atoms tagged 0 stayed where the potentials put them, and those tagged 2 moved as one body. The undoped stacks' and crystalline oxides' values were calculated beforehand in the DFT code, with the same PAW files. A threshold shift is the vacuum step of a blank, which is the same stack with a layer of HfO₂, less this stack's.", "check_against_measurements": "This method missed its check: for six elements, differences between mean shifts were 0.32 V off, where 0.25 was allowed and predicting no change gives 0.44. That supports a large change's direction, and not its size. The other quantities are unchecked. Measured with Al alone, in other stacks: +40 mV for each 10¹⁴/cm² (Suarez-Segovia et al., IEEE Electron Device Letters), and +0.12 V for 0.56 nm of its oxide (Zheng et al., IEEE Transactions on Electron Devices, 2022). No measured shift was compared for Hg.", "limits": "There is no silicon channel, gate metal or fixed charge, and the layer was put at the interface by hand. The potentials have no explicit long-range electrostatics. PET-MAD's energies favour large dipoles more than r²SCAN's do, so it probably exaggerates differences between layers. The slab's free faces can set its gap. The melt's height is fixed by an assumed volume for each oxide, which the added thickness mostly repeats.", "note": "This is one small glass. Its step scatters from glass to glass by 0.6 to 1.2 V, depending on the layer, so only the mean of many is a prediction. A state's shares are as the DFT code divides it among the atoms, and another division would give other shares.", "zero_of_the_shifts": "The blank only adds HfO₂ to HfO₂, which should shift nothing, yet its vacuum step lies 0.26 ± 0.05 V from that of the stack with no layer, for an unknown cause. So the zero of these shifts is unsure by about that much, and those from the blank were mostly more negative than the measured ones.", "threshold_shift_of_all_cells_V": {"mean": -0.363, "standard_error": 0.088, "cells": 101, "mean_from_the_stack_with_no_layer": -0.082}, "r2SCAN": {"vacuum_step_hafnia_less_silica_eV": -1.061, "slab_gap_eV": 2.77, "highest_filled_state_shares": {"Si": 0.01, "O": 0.95, "Hf": 0.04, "Al": 0.0, "Hg": 0.0}, "lowest_empty_state_shares": {"Si": 0.05, "O": 0.49, "Hf": 0.0, "Al": 0.0, "Hg": 0.46}, "threshold_shift_V": -0.54, "largest_force_left_eV_per_angstrom": 0.102, "dopants": {"Al": {"effective_coordination_number": 4.4, "oxygen_bond_angstrom": 1.827, "share_of_its_oxygens_on_Si": 0.35, "share_of_its_oxygens_on_Hf": 0.65}, "Hg": {"effective_coordination_number": 2.36, "oxygen_bond_angstrom": 2.094, "share_of_its_oxygens_on_Si": 0.8, "share_of_its_oxygens_on_Hf": 0.2}}, "Si_O_Si_bridges": 39, "oxygens_on_one_Si": 18, "O_O_bonds": 0}, "structure_from_the_learned_potentials": {"cell_angstrom": [10.5, 10.5, 28.0], "elements": "Si Si Si Si O Si O O O O O O O O Si O Si O O O O Si Si O Si O Si Si O Si O Si O O Si O O Si Si O Si O O O Si O Si O O O O O O O O Si O O O Si O O O O O O Si O O O Si O O O O Hf Hf Hf O O Hf O Hf O Hf O O Hf O O Hf Hf O O Hf Hf O O Hf Hf O O O O Hf O O Hf O Hf O O Hf O O O O O O O Hf O O O O Hf Hf O O O O O Hf Hf O O O O O O O O Hf Hf Al O O O O Al O O O O O Hg Al Al O Hg Al O Al", "tags": "1011010101001010100110011001000000101001000111001101111100101101010111101222222221111221111221211111112211122121212122121112112122111222121222221111111111111111111", "positions_angstrom": [[7.117, 9.912, 10.378], [0.029, 0.477, 6.068], [3.822, 3.767, 11.673], [1.306, 0.988, 9.706], [0.359, 4.674, 5.428], [8.511, 3.336, 13.714], [9.82, 3.483, 7.451], [9.081, 0.095, 13.631], [0.684, 6.24, 7.638], [7.215, 0.439, 11.613], [0.181, 1.954, 5.416], [3.672, 9.9, 7.72], [0.259, 4.632, 10.008], [10.15, 7.222, 5.44], [4.53, 3.908, 9.396], [7.643, 7.976, 5.517], [0.034, 5.866, 9.06], [6.54, 6.491, 7.316], [8.519, 3.264, 5.148], [5.88, 10.319, 9.388], [3.09, 3.04, 12.884], [5.299, 6.483, 8.327], [2.772, 0.63, 7.118], [9.27, 3.437, 12.336], [7.595, 0.453, 13.164], [7.267, 3.893, 7.37], [9.726, 9.904, 8.589], [3.487, 6.515, 12.634], [4.418, 3.445, 7.819], [9.18, 8.419, 5.944], [9.658, 9.838, 5.268], [4.358, 3.107, 6.249], [4.987, 6.878, 5.237], [2.139, 1.494, 8.346], [0.885, 7.376, 11.438], [1.559, 10.446, 6.276], [7.057, 8.421, 11.052], [0.732, 6.16, 6.008], [6.57, 6.749, 5.727], [5.17, 7.956, 8.906], [3.713, 6.039, 5.9], [9.44, 8.628, 7.563], [3.912, 6.239, 7.504], [5.067, 3.077, 10.748], [4.541, 9.438, 9.06], [4.508, 7.715, 12.313], [8.556, 4.02, 8.325], [9.779, 0.637, 7.512], [8.082, 0.741, 16.141], [0.239, 7.223, 9.931], [2.232, 6.563, 5.507], [0.136, 1.911, 10.184], [5.462, 5.291, 9.39], [0.738, 7.443, 15.996], [8.337, 3.318, 9.715], [0.141, 8.303, 17.313], [7.074, 5.351, 5.077], [8.817, 5.601, 8.648], [9.585, 2.894, 14.897], [9.993, 3.36, 5.839], [7.56, 4.571, 14.123], [2.265, 0.801, 11.015], [3.708, 4.437, 5.552], [0.666, 9.997, 9.314], [3.584, 1.677, 6.16], [10.139, 7.102, 12.43], [7.146, 3.866, 5.745], [3.113, 4.203, 10.204], [3.672, 9.357, 10.396], [8.496, 10.015, 9.57], [2.763, 9.887, 11.628], [5.812, 2.971, 5.515], [9.46, 4.656, 17.398], [0.757, 6.576, 22.87], [7.76, 6.575, 22.863], [4.26, 10.457, 21.393], [6.009, 2.621, 22.493], [7.759, 10.459, 21.394], [6.009, 4.092, 21.1], [9.511, 6.62, 20.908], [9.508, 2.621, 22.5], [10.042, 9.827, 17.111], [4.55, 9.421, 17.668], [10.301, 1.916, 17.197], [6.027, 5.096, 15.283], [6.01, 6.619, 20.907], [9.51, 4.092, 21.109], [2.435, 6.776, 18.868], [7.81, 5.453, 19.235], [1.628, 4.648, 15.1], [9.905, 0.794, 15.452], [7.76, 5.206, 21.39], [7.755, 3.769, 22.92], [4.24, 5.345, 19.108], [0.76, 5.208, 21.396], [0.464, 3.629, 16.41], [4.447, 2.766, 18.436], [7.829, 2.628, 18.672], [2.811, 0.333, 15.09], [2.579, 1.501, 18.703], [2.082, 3.323, 17.761], [1.722, 2.095, 15.246], [2.506, 1.372, 20.91], [2.508, 9.345, 21.109], [9.39, 0.862, 18.631], [0.794, 0.565, 19.298], [2.828, 0.296, 17.165], [0.757, 10.459, 21.396], [6.011, 1.369, 20.91], [5.057, 8.581, 14.0], [2.505, 6.623, 20.912], [6.813, 3.239, 16.321], [4.259, 5.207, 21.392], [0.95, 10.082, 14.832], [4.261, 6.574, 22.866], [4.128, 7.91, 18.972], [9.508, 9.343, 21.104], [4.26, 3.766, 22.918], [4.214, 4.209, 15.744], [6.01, 9.341, 21.103], [6.089, 1.612, 18.877], [6.414, 10.176, 14.019], [6.198, 8.288, 17.689], [0.758, 1.326, 22.871], [6.438, 5.458, 17.209], [5.919, 6.705, 18.754], [2.509, 2.621, 22.496], [7.646, 0.121, 19.296], [7.758, 9.017, 22.921], [0.756, 9.019, 22.921], [9.47, 7.455, 18.002], [4.341, 5.136, 12.464], [6.312, 1.493, 15.556], [2.508, 7.871, 22.497], [4.26, 9.016, 22.92], [0.759, 3.769, 22.923], [2.84, 5.924, 17.09], [7.759, 1.326, 22.87], [4.274, 0.254, 19.303], [4.258, 1.324, 22.865], [2.509, 4.093, 21.107], [9.508, 1.372, 20.914], [6.009, 7.869, 22.493], [9.508, 7.87, 22.494], [2.07, 6.314, 15.529], [0.754, 5.584, 19.292], [1.45, 8.354, 18.289], [2.173, 6.411, 11.682], [3.407, 10.033, 13.135], [3.038, 3.227, 14.658], [1.479, 8.873, 11.718], [5.87, 6.98, 14.764], [4.315, 1.726, 14.933], [5.721, 0.548, 17.217], [3.046, 6.875, 14.18], [0.017, 8.472, 13.89], [9.554, 5.959, 18.844], [3.686, 4.255, 17.614], [7.376, 2.035, 13.691], [7.885, 6.93, 10.033], [9.797, 3.298, 10.698], [4.079, 9.205, 15.654], [7.736, 4.154, 17.716]]}, "structure_after_r2SCAN": {"cell_angstrom": [10.5, 10.5, 28.0], "elements": "Si Si Si Si O Si O O O O O O O O Si O Si O O O O Si Si O Si O Si Si O Si O Si O O Si O O Si Si O Si O O O Si O Si O O O O O O O O Si O O O Si O O O O O O Si O O O Si O O O O Hf Hf Hf O O Hf O Hf O Hf O O Hf O O Hf Hf O O Hf Hf O O Hf Hf O O O O Hf O O Hf O Hf O O Hf O O O O O O O Hf O O O O Hf Hf O O O O O Hf Hf O O O O O O O O Hf Hf Al O O O O Al O O O O O Hg Al Al O Hg Al O Al", "tags": "1011010101001010100110011001000000101001000111001101111100101101010111101222222221111221111221211111112211122121212122121112112122111222121222221111111111111111111", "positions_angstrom": [[7.096, 9.932, 10.319], [0.029, 0.477, 6.068], [3.733, 3.796, 11.615], [1.279, 0.999, 9.684], [0.359, 4.674, 5.428], [8.413, 3.434, 13.611], [9.82, 3.483, 7.451], [9.016, 0.217, 13.445], [0.684, 6.24, 7.638], [7.119, 0.54, 11.476], [0.181, 1.954, 5.416], [3.672, 9.9, 7.72], [0.262, 4.634, 9.978], [10.15, 7.222, 5.44], [4.518, 3.93, 9.378], [7.643, 7.976, 5.517], [0.012, 5.869, 9.041], [6.54, 6.491, 7.316], [8.519, 3.264, 5.148], [5.898, 10.307, 9.28], [2.908, 3.08, 12.766], [5.299, 6.483, 8.327], [2.772, 0.63, 7.118], [9.248, 3.53, 12.28], [7.518, 0.57, 13.017], [7.267, 3.893, 7.37], [9.726, 9.904, 8.589], [3.411, 6.522, 12.574], [4.418, 3.445, 7.819], [9.18, 8.419, 5.944], [9.658, 9.838, 5.268], [4.358, 3.107, 6.249], [4.987, 6.878, 5.237], [2.139, 1.494, 8.346], [0.838, 7.371, 11.387], [1.559, 10.446, 6.276], [7.029, 8.468, 11.054], [0.732, 6.16, 6.008], [6.57, 6.749, 5.727], [5.154, 7.942, 8.922], [3.713, 6.039, 5.9], [9.44, 8.628, 7.563], [3.912, 6.239, 7.504], [4.986, 3.076, 10.734], [4.546, 9.434, 9.031], [4.429, 7.708, 12.215], [8.556, 4.02, 8.325], [9.779, 0.637, 7.512], [7.998, 0.801, 15.958], [0.198, 7.241, 9.883], [2.232, 6.563, 5.507], [0.098, 1.91, 10.149], [5.482, 5.285, 9.38], [0.583, 7.463, 15.833], [8.325, 3.315, 9.705], [0.0, 8.332, 17.142], [7.074, 5.351, 5.077], [8.817, 5.601, 8.648], [9.46, 2.978, 14.802], [9.993, 3.36, 5.839], [7.456, 4.679, 13.97], [2.222, 0.814, 10.997], [3.708, 4.437, 5.552], [0.67, 9.997, 9.296], [3.584, 1.677, 6.16], [10.054, 7.113, 12.335], [7.146, 3.866, 5.745], [3.094, 4.285, 10.136], [3.675, 9.404, 10.359], [8.511, 9.997, 9.58], [2.72, 9.887, 11.563], [5.812, 2.971, 5.515], [9.304, 4.728, 17.225], [0.626, 6.588, 22.683], [7.63, 6.588, 22.676], [4.129, 10.469, 21.205], [5.879, 2.634, 22.306], [7.629, 10.471, 21.207], [5.879, 4.104, 20.913], [9.381, 6.633, 20.72], [9.378, 2.633, 22.312], [9.927, 9.863, 16.916], [4.464, 9.452, 17.504], [10.18, 1.972, 17.059], [5.867, 5.13, 15.096], [5.88, 6.632, 20.72], [9.38, 4.104, 20.922], [2.288, 6.808, 18.688], [7.667, 5.483, 19.051], [1.481, 4.66, 14.94], [9.835, 0.868, 15.284], [7.63, 5.219, 21.203], [7.625, 3.781, 22.733], [4.1, 5.361, 18.928], [0.629, 5.221, 21.208], [0.321, 3.698, 16.304], [4.317, 2.785, 18.261], [7.676, 2.689, 18.478], [2.713, 0.358, 14.957], [2.455, 1.513, 18.535], [1.958, 3.341, 17.616], [1.57, 2.104, 15.124], [2.376, 1.385, 20.723], [2.378, 9.357, 20.922], [9.269, 0.858, 18.434], [0.667, 0.563, 19.113], [2.717, 0.306, 17.006], [0.627, 10.471, 21.209], [5.881, 1.381, 20.723], [5.014, 8.645, 13.855], [2.375, 6.635, 20.725], [6.678, 3.293, 16.118], [4.129, 5.22, 21.204], [0.853, 10.122, 14.65], [4.131, 6.586, 22.678], [3.994, 7.923, 18.756], [9.378, 9.356, 20.917], [4.13, 3.779, 22.731], [4.061, 4.236, 15.596], [5.88, 9.353, 20.916], [5.972, 1.658, 18.71], [6.352, 10.268, 13.869], [6.113, 8.331, 17.555], [0.628, 1.339, 22.683], [6.277, 5.502, 17.019], [5.782, 6.735, 18.577], [2.379, 2.633, 22.309], [7.516, 0.164, 19.112], [7.627, 9.03, 22.733], [0.626, 9.031, 22.734], [9.323, 7.516, 17.852], [4.278, 5.134, 12.456], [6.205, 1.523, 15.396], [2.378, 7.884, 22.31], [4.13, 9.028, 22.732], [0.629, 3.781, 22.736], [2.668, 5.927, 16.931], [7.629, 1.338, 22.682], [4.155, 0.276, 19.124], [4.128, 1.337, 22.678], [2.379, 4.106, 20.92], [9.378, 1.384, 20.726], [5.879, 7.882, 22.306], [9.378, 7.882, 22.306], [1.902, 6.329, 15.38], [0.606, 5.606, 19.099], [1.308, 8.385, 18.118], [2.103, 6.382, 11.617], [3.38, 10.036, 13.048], [2.866, 3.258, 14.54], [1.458, 8.856, 11.658], [5.774, 7.033, 14.629], [4.186, 1.76, 14.781], [5.624, 0.59, 17.048], [2.931, 6.9, 14.088], [-0.148, 8.542, 13.754], [9.404, 6.014, 18.682], [3.55, 4.272, 17.46], [7.28, 2.141, 13.539], [7.871, 6.956, 10.047], [9.792, 3.314, 10.669], [4.016, 9.239, 15.501], [7.586, 4.207, 17.52]]}, "run_times": ["melt and quench of 2 cells with the learned potential PET-MAD, 64 runs (163 atoms): 2,232 to 5,127 s each on 4 vCPUs (AMD EPYC, Intel Xeon).", "r²SCAN relaxation, 123 runs (163 atoms): 96 to 1,731 s each on 16 vCPUs (AMD EPYC, Intel Xeon).", "HSE06 single point, 3 runs (163 atoms): 412 to 767 s each on 16 vCPUs (AMD EPYC, Intel Xeon)."]}